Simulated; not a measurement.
{"fragment": "Co(CH3CH(CH3)NCHCNCH(CH3)CH3)", "formula": "CoC8H15N2", "face": "CoSi₂(111)", "about": "Part of a network of reactions for the thermal atomic layer deposition of CoSi2 on itself. The slab was cut from the crystal at rev-vdW-DF2's lattice (a = 5.349 Å), and is 10.7 Å thick, with its lowest 50% of atoms held and Si outermost. In rev-vdW-DF2 it had the lowest surface energy of 18 endings of 9 low-index faces that aren't polar, each in its smallest cell, at chemical potentials midway between those of the film's equilibria with its two neighbouring solids. In rev-vdW-DF2's tests of this slab with Cl, CO and an adatom, a finer k-mesh than the energies' moved an energy of adsorption by up to 0.02 eV (1.6%), a wider cell (where the site was the same) by 0.01 eV (1.2%), and more held layers by 0.09 eV (7.5%), where the percentages are of those energies' mean size.", "method": "Plane-wave PAW DFT. rev-vdW-DF2 made the structures and vibrations, from starts that learned potentials proposed, and r²SCAN+rVV10, optB88-vdW and RPBE are single points on those structures. optB88-vdW is close kin to rev-vdW-DF2, so their agreement shows little, and RPBE has no dispersion, so it binds large fragments too weakly. A star marks what is adsorbed. Each fragment is alone in its cell on a clean face, where a film that grows is crowded and rough. Energies are electronic, with no zero-point energy unless they say so. The slab is Co48Si96, with its lowest 72 atoms held, in a cell of 1.49 nm² by 30 Å, with a dipole correction. Its k-mesh is 2×2 shifted for structures and 3×3 shifted for energies, which are extrapolated from a Gaussian smearing of 0.2 eV. Each energy had a search for lower electronic states. rev-vdW-DF2's also tested for a magnet, and the other methods have spin only where it found one. Free molecules and solids were relaxed in rev-vdW-DF2 too, in cells and meshes of their own, and each method has one cutoff for them and the slab. Atoms count as bonded within 1.22 times the sum of their covalent radii plus 0.1 Å, and hollows of different stacking aren't told apart. Wavenumbers are with the slab held still, so by the reduced mass the stretch of a bond to one of its atoms is too low, by up to about half where that atom is much the lighter.", "search": "The learned potential PET-MAD relaxed 112 starts, which were made by docking it at random sites. It then tried 96 changes to the lowest. Another learned potential relaxed 144 more starts. DFT relaxed 5 of the proposed structures. Its state came from none of those searches' starts, but from a second search or a saddle's descent.", "known_errors": ["Against 9 binding energies of H, O and small molecules on Ru, Rh and Ir, derived from measurements, the mean absolute error was 0.33 eV (29% of the mean size) in rev-vdW-DF2, 0.49 (43%) in r²SCAN+rVV10, 0.33 (29%) in optB88-vdW and 0.29 (25%) in RPBE. In rev-vdW-DF2, all of them were too strong. RPBE's error is mostly that of NH₃ and two alkanes, which it binds too weakly or not at all. In rev-vdW-DF2, 7 differences between them of over 0.2 eV (0.61 on average) were 25% off, and 100% had the right sign. So rev-vdW-DF2 missed our pass mark (0.2 eV and 25%, with differences under 50% off and 85% right in sign). Trends between faces are barely tested. No measured case had a halogen, a precursor or a large ligand, or was on Mo or a compound.", "In all 26 whole reactions that were checked against tabulated enthalpies (of metal halides, carbonyls and RuO₄), all four methods put the way from the gaseous precursor to the film too far uphill, by a mean 1.6 to 1.9 eV a molecule (47% to 57% of the mean size). Their spread doesn't show this error, and how it's shared among the steps is unknown.", "A random 75 early fragments were searched again, about three times as hard and from another seed. In rev-vdW-DF2 that found a state over 0.1 eV lower (3% of a mean formation energy) in 6 of them, by at most 0.8 eV. The larger ones among them had had about 50 to 65 starts on PET-MAD, where later ones have 112."], "first_starts_that_became_something_else_on_PET-MAD": {"CoH(CH3CH(CH3)NCCNCH(CH3)CH3)*": 3}, "formation_energy_eV": {"reaction": "Co(solid) + 8 CH4(g) + 2 NH3(g) → Co(CH3CH(CH3)NCHCNCH(CH3)CH3)* + 11.5 H2(g)", "rev-vdW-DF2": 5.49, "r²SCAN+rVV10": 6.36, "optB88-vdW": 5.47, "RPBE": 8.61, "range": "3.14 eV, 48% of their mean size (0.89 eV without RPBE)", "signs": "agree"}, "in_rev-vdW-DF2": {"bonded": "Co to 3 Co and 4 Si; N to 1 Si (×2); C to 1 Co and 1 Si", "bonds_to_the_slab_Å": {"Co1–Si(s)": [2.3, 2.31, 2.32, 2.44], "Co1–Co(s)": [2.52, 2.55, 2.61], "N12–Si(s)": [1.83], "C13–Co(s)": [1.9], "C13–Si(s)": [2.34], "N16–Si(s)": [1.87]}, "own_bonds_Å": {"C2–C6": 1.53, "C6–C8": 1.52, "C6–N12": 1.47, "N12–C13": 1.32, "Co1–C14": 2.03, "C13–C14": 1.46, "Co1–N16": 1.97, "C14–N16": 1.4, "N16–C17": 1.49, "C17–C19": 1.53, "C17–C23": 1.52}, "bader_charge_e": -1.24, "bader_charges_e": {"Co1": 0.02, "C2": 0.02, "C6": 0.35, "C8": 0.02, "N12": -1.42, "C13": 0.35, "C14": 0.24, "N16": -1.31, "C17": 0.33, "C19": 0.02, "C23": 0.02}, "work_function_eV": {"clean": 5.15, "with_it": 3.94}, "d_band_centre_of_the_bonded_atoms_when_clean_eV": -1.25, "largest_move_of_a_slab_atom_Å": 0.17, "poses_and_their_eV_above_it_on_the_structures_mesh": [["Co to 3 Co and 4 Si; N to 1 Si (×2); C to 1 Co and 1 Si", 0.0], ["Co to 3 Co and 4 Si; N to 1 Si; C to 1 Co and 1 Si", 0.18], ["Co to 3 Co and 4 Si; N to 1 Si; C to 1 Co and 1 Si", 0.22], ["Co to 3 Co and 4 Si; C to 1 Co; N to 1 Si", 0.39], ["Co to 3 Co and 4 Si; N to 1 Si (×2); C to 1 Co", 0.59]], "structure_Å": "Co1 0.00 0.00 0.75; C2 0.71 -4.58 3.47; H3 0.55 -5.46 2.83; H4 0.77 -4.92 4.52; H5 -0.17 -3.92 3.36; C6 2.00 -3.86 3.07; H7 2.15 -2.98 3.73; C8 3.22 -4.77 3.16; H9 3.33 -5.16 4.18; H10 4.14 -4.23 2.88; H11 3.11 -5.63 2.48; N12 1.87 -3.34 1.70; C13 1.43 -2.16 1.32; C14 1.02 -1.04 2.16; H15 0.66 -1.15 3.19; N16 1.66 0.15 1.81; C17 2.02 1.18 2.83; H18 2.33 2.05 2.23; C19 3.21 0.67 3.63; H20 2.93 -0.20 4.25; H21 4.03 0.37 2.96; H22 3.58 1.46 4.30; C23 0.84 1.59 3.70; H24 0.50 0.76 4.35; H25 1.14 2.42 4.35; H26 -0.01 1.92 3.08; Si(s) 0.08 -0.03 -1.55; Co(s) -2.10 0.00 -0.66; Co(s) 1.21 -1.84 -0.54; Co(s) 1.11 1.86 -0.71; Si(s) -1.15 -1.91 0.11; Si(s) 2.34 0.09 0.07; Si(s) -1.09 1.94 0.13; Si(s) 2.27 -3.90 0.00"}, "run_times": ["a search for a fragment's poses with the learned potential PET-MAD (170 atoms): 1,998 s on 16 vCPUs (AMD EPYC).", "relaxations with a learned potential, and not DFT (170 atoms): 42 s on one shared H100.", "rev-vdW-DF2 relaxation of a slab, 6 runs (144 to 170 atoms): 66 to 992 s each on 16 vCPUs (AMD EPYC).", "rev-vdW-DF2 single point on a slab, with a search for lower electronic states, 2 runs (144 atoms): 41 to 635 s each on 16 vCPUs (AMD EPYC).", "r²SCAN+rVV10 single point on a slab, with a search for lower electronic states, 2 runs (144 to 170 atoms): 256 to 361 s each on 16 vCPUs (AMD EPYC).", "optB88-vdW single point on a slab, with a search for lower electronic states, 2 runs (144 to 170 atoms): 76 to 120 s each on 16 vCPUs (AMD EPYC).", "RPBE single point on a slab, with a search for lower electronic states, 2 runs (144 to 170 atoms): 65 to 105 s each on 16 vCPUs (AMD EPYC).", "a run of the DFT code that needed more memory (170 atoms): 996 s on 16 vCPUs (Intel Xeon).", "rev-vdW-DF2 single point on a slab, with a search for lower electronic states (170 atoms): 1,226 s on 32 vCPUs (Intel Xeon).", "rev-vdW-DF2 force constants of an adsorbate by finite differences in the DFT code, 5 runs (170 atoms): 953 to 3,712 s each on 16 vCPUs (AMD EPYC, Intel Xeon)."]}